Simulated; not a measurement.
{"formula": "V12RhSi3", "space_group": "Pmmm", "property": "relaxed structure and formation energy", "method": {"name": "r²SCAN", "program": "dft", "known_error": "On alloys and other crystals with few anions or none in our tests, it missed measured formation enthalpies by 0.05 eV per atom and volumes by 1.5% on average. Its competing phases and elements may have used any of our builds. Put on one zero, their energies agreed within 0.13 meV per atom in nine of ten, but about one magnetic run in fifty ended in another state."}, "notes": ["A learned potential took the relaxation's first steps, and DFT finished it. No distortion of lower symmetry was looked for, except any that an order of spins or orbitals brings, so the crystal may be unstable against one.", "The hull is built from a list of measured and predicted phases of these elements, in the same method. Most of those were relaxed by a learned potential and then loosely by DFT, which in a few left the potential's cell as it was.", "In our tests the cohesive energies of 22 transition metals missed by 0.4 eV per atom on average, and a compound carries its elements' errors in proportion.", "The states at the Fermi level are averaged over about 0.1 eV.", "A label such as V1 counts that element's sites, in the structure's order.", "The formation energy is relative to bcc V, fcc Rh and diamond Si.", "Our list of phases has no other structure of this formula, so none was compared."], "structure": {"cell": {"a": 4.69, "b": 4.692, "c": 9.393}, "sites": [["V", "2m", 0, 0.2486, 0], ["V", "2n", 0, 0.2469, 0.5], ["V", "2s", 0.5, 0, 0.1204], ["V", "2s", 0.5, 0, 0.3697], ["V", "4x", 0.2481, 0.5, 0.2528], ["Rh", "1f", 0.5, 0.5, 0], ["Si", "1h", 0.5, 0.5, 0.5], ["Si", "2q", 0, 0, 0.2519]], "relaxed_in": "r²SCAN", "before_relaxation": {"source": "a calculated one from the Alexandria database", "space_group": "Pmmm", "cell": {"a": 4.714, "b": 4.718, "c": 9.459}, "sites": [["V", "2m", 0, 0.2486, 0], ["V", "2n", 0, 0.2465, 0.5], ["V", "2s", 0.5, 0, 0.122], ["V", "2s", 0.5, 0, 0.3702], ["V", "4x", 0.2479, 0.5, 0.2527], ["Rh", "1f", 0.5, 0.5, 0], ["Si", "1h", 0.5, 0.5, 0.5], ["Si", "2q", 0, 0, 0.2525]]}}, "values": {"formation_energy_eV_per_atom": -0.471, "energy_above_hull_meV_per_atom": 2, "cohesive_energy_eV_per_atom": 5.19, "band_gap_eV": 0.0, "states_at_fermi_level_per_eV_per_atom": 0.91, "unenhanced_sommerfeld_coefficient_mJ_per_K2_per_mol_of_atoms": 2.16, "density_g_per_cm3": 6.42, "volume_Å3_per_atom": 12.92, "magnetic_order": "none", "dimensions_of_bonding": 3, "is_polar": false, "nearest_neighbours_Å": {"V–V": 2.26, "V–Si": 2.59, "V–Rh": 2.6}, "neighbours": {"V1 and V3": "10 V (2 at 2.26 to 2.36 and 8 at 2.85 to 2.91 Å), 2 Rh at 2.60 to 2.62 Å and 2 Si at 2.64 to 2.65 Å", "V2 and V4": "10 V (2 at 2.32 to 2.45 and 8 at 2.85 to 2.89 Å) and 4 Si at 2.59 to 2.65 Å", "V5": "10 V (2 at 2.33 to 2.36 and 8 at 2.85 to 2.91 Å), 3 Si (1 at 2.60 and 2 at 2.62 Å) and 1 Rh at 2.65 Å", "Rh": "12 V (4 at 2.60, 4 at 2.62 and 4 at 2.65 Å) [icosahedron]", "Si1 and Si2": "12 V at 2.59 to 2.65 Å [icosahedron]"}, "lowest_mixture_of_other_formulas": [{"formula": "V3Si", "space_group": "Pm-3n", "share_of_atoms": 0.75, "formation_energy_eV_per_atom": -0.509, "structure_is_from": "the Materials Project"}, {"formula": "V3Rh", "space_group": "Pm-3n", "share_of_atoms": 0.25, "formation_energy_eV_per_atom": -0.365, "structure_is_from": "the Materials Project"}], "energy_above_that_mixture_meV_per_atom": 2}, "notes_on_the_results": {"notes": ["The relaxed crystal is itself among the listed phases, one from Alexandria.", "No lower state came from starting with parallel or opposed spins."]}, "run_times": {"relaxation_and_ground_state": ["The learned potential PET-OMat, first guess at the structure, which DFT may not use (16 atoms): 9 s on 4 vCPUs (Intel Xeon).", "r²SCAN single point, 3 runs (16 atoms): from 17 s (180 k-points, light settings) to 25 s (48 k-points, spin-polarised) on 4 vCPUs (AMD EPYC), summing to 62 s.", "r²SCAN single point, 18 runs: from 10 s to 37 s (both of those: 16 atoms, 180 k-points, spin-polarised, light settings) on 16 vCPUs (AMD EPYC), summing to 4.7 min.", "r²SCAN relaxation (16 atoms, 180 k-points, 5 steps): 15 s on 16 vCPUs (AMD EPYC).", "r²SCAN single point with band energies (16 atoms, 216 k-points, bands at 203 k-points): 22 s on 16 vCPUs (AMD EPYC).", "Together these used 90 vCPU-minutes."]}}